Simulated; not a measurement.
{"formula": "Ta2Fe3Si", "space_group": "P6_3/mmc", "property": "a calculation that gave no result", "of": {"calculation": "magnetocrystalline anisotropy", "settings": {"functional": "r2SCAN", "self-consistent": false}}, "method": {"name": "magnetocrystalline anisotropy, for the crystal as relaxed in r²SCAN", "program": "dft"}, "notes": ["The remaining notes are on the crystal's structure and ground state.", "r²SCAN can give a metal moments that are too large, or that the real one lacks, and can choose the wrong order."], "structure": {"cell": {"a": 4.802, "c": 7.917}, "sites": [["Ta", "4f", "1/3", "2/3", 0.0625], ["Fe", "6h", 0.8298, 0.6596, 0.25], ["Si", "2a", 0, 0, 0]], "relaxed_in": "r²SCAN", "starting_structure": "a calculated one from the Open Quantum Materials Database"}, "ground_state": {"method": "r²SCAN", "program": "dft", "energy_above_hull_meV_per_atom": 0, "magnetic_order": "antiferromagnetic"}, "notes_on_the_results": {"notes": ["The anisotropy is not settled, since the finest k-mesh gives K = −1.21 MJ/m³, but only to within about 0.56. Spin–orbit coupling is added to the collinear state by second variation. In r²SCAN the spin moments within atomic spheres are Ta ±0.10, Fe ±2.12 μB. The finest k-mesh has 8,640 points, with 95 empty bands and a smearing of 0.1 eV."]}, "run_times": {"this_calculation": ["r²SCAN single point with force-theorem magnetic anisotropy, 3 runs (12 atoms, 320 k-points, spin-polarised): from 47 s to 15 min (8,640-point k-mesh for the non-self-consistent bands) on 16 vCPUs (AMD EPYC), summing to 18 min.", "pymatgen, Ewald sums of magnetic dipoles: 1 s on 4 vCPUs (AMD EPYC).", "Together these used 4.8 vCPU-hours."]}}